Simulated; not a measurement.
{"formula": "CsRb3Ag2P2", "space_group": "Pm", "property": "refractive index and optical absorption", "method": {"name": "r²SCAN+rVV10 by independent particles, moved to HSE06's gap, without excitons, local fields, phonons or spin–orbit coupling", "program": "dft", "known_error": "In our tests on 54 crystals with direct gaps over 1.2 eV, it missed the refractive index measured below the gap by 3% on average, while Abbe numbers were about a quarter too high, and absorption near the edge was often only half the measured."}, "notes": ["The onsets share the error of HSE06's gap. In our tests on 80 compounds of Cu or Ag, HSE06 missed the measured gap by 0.35 eV on average, and was usually too narrow.", "The remaining notes are on the crystal's structure and ground state.", "The gap in r²SCAN+rVV10 is typically 20 to 30% too narrow, by our tests."], "caution": "Some of these results are doubtful; see the notes after them.", "values": {"refractive_index_at_long_wavelengths": 2.5, "electronic_permittivity": 6.25, "refractive_index_at_589_nm": 3.09, "refractive_index_at_589_nm_by_polarisation": {"at 34° from c": 2.56, "at 50° from a": 3.16, "along b": 3.47}, "birefringence_at_long_wavelengths": 0.358, "birefringence_at_589_nm": 0.914, "abbe_number": null, "onset_of_direct_absorption_at_1_per_μm_eV": 2.06, "onset_above_band_gap_eV": 0.38, "onset_of_direct_absorption_at_10_per_μm_eV": 2.42, "direct_absorption_at_589_nm_per_μm": 1.8, "efficiency_of_an_ideal_solar_cell_0.5_μm_thick_by_direct_absorption_percent": 20.2}, "structure": {"cell": {"a": 6.435, "b": 6.088, "c": 6.643, "beta": 105.84}, "sites": [["Cs", "1a", 0, 0, 0], ["Rb", "1a", 0.3479, 0, 0.6643], ["Rb", "1b", 0.0757, 0.5, 0.3721], ["Rb", "1b", 0.7328, 0.5, 0.7067], ["Ag", "2c", 0.5418, 0.2506, 0.1882], ["P", "1a", 0.7735, 0, 0.4391], ["P", "1b", 0.3062, 0.5, 0.9397]], "relaxed_in": "r²SCAN+rVV10", "starting_structure": "a calculated one from the Open Quantum Materials Database"}, "ground_state": {"method": "r²SCAN+rVV10", "program": "dft", "energy_above_hull_meV_per_atom": 5, "magnetic_order": "none"}, "notes_on_the_results": {"notes": ["Every transition is moved up by 0.41 eV, which makes the least direct gap 1.69 eV, as in HSE06. That is also its band gap.", "The transition across r²SCAN+rVV10's least direct gap, at Γ, is weak: its Kane energy 2|p|²/m is 0.24 eV, as a mean over polarisations. The first transition at that point whose mean Kane energy is 1 eV or more lies 0.41 eV higher.", "Direct absorption that is under 1 per μm, but can still matter in a thick piece, begins at the least direct gap of 1.69 eV.", "Some polarisation reaches 1 per μm at 1.77 eV, and at 2.28 eV all of them do, a spread of 0.51 eV. The first polarisation lies at 31° from c and the last nearly perpendicular to the ab plane, 42° apart.", "Up to 9 eV, the mean ε₂, smoothed by 0.1 eV, has a peak of 9.7 at 3.6 eV.", "Light of 589 nm lies above the direct gap, so the index there is the real part of a complex one, which we haven't tested and which can change fast with the wavelength. The mean index rises by 0.7379 from 656 to 486 nm, for an Abbe number of 2.8, which doesn't count, since the crystal absorbs at or near those wavelengths.", "Sunlight (AM1.5G) offers 22.9 mA/cm² above the band gap of 1.69 eV, of which a film 500 nm thick on a mirror, with no reflection at its front, absorbs 15.9. With only the radiative loss of a perfect absorber with that gap, a film's efficiency would be 20.2%."]}, "run_times": {"this_property": ["HSE06 single point with band energies (8 atoms, 72 k-points, bands at 6 k-points): 44 s on 16 vCPUs (Intel Xeon).", "r²SCAN+rVV10 single point with independent-particle optics (8 atoms, 72 k-points, 36-point k-mesh for the optics, 86 bands, k·p interpolation between the k-points): 68 s on 4 vCPUs (Intel Xeon).", "r²SCAN+rVV10 single point with independent-particle optics (8 atoms, 72 k-points, 1 k-point for the optics, 14 empty bands): 49 s on 4 vCPUs (Intel Xeon).", "Together these used 20 vCPU-minutes."]}}